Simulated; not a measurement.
{"formula": "LuTl3", "space_group": "Pm-3m", "property": "relaxed structure and formation energy", "method": {"name": "r²SCAN", "program": "our DFT code", "known_error": "On alloys and other crystals with few anions or none in our tests, it missed measured formation enthalpies by 0.05 eV per atom and volumes by 1.5% on average. Its competing phases and elements may have used one too. Put on one zero, their energies agreed within 0.13 meV per atom in nine of ten, but about one magnetic run in fifty ended in another state."}, "notes": ["A learned potential took the relaxation's first steps, and DFT finished it. No distortion of lower symmetry was looked for, except any that an order of spins or orbitals brings, so the crystal may be unstable against one.", "The values with spin–orbit coupling rest on a further run, with no atom moved. All the others leave it out. In our tests on six compounds, our DFT code and VASP differed by 0.01 eV per atom on average in the coupling's effect on the formation energy.", "The hull is built from a list of measured and predicted phases of these elements, in the same method. Most of those were relaxed by a learned potential and then loosely by DFT, which in a few left the potential's cell as it was.", "Without spin–orbit coupling, which lowers free atoms of Tl, Pb, Bi and Po, the cohesive energy is too high.", "The states at the Fermi level are averaged over about 0.1 eV.", "The formation energy is relative to hcp Lu (ferromagnetic in r²SCAN, unlike the real metal; the moments lower it by about 25 meV per atom) and hcp Tl."], "structure": {"cell": {"a": 4.692}, "sites": [["Lu", "1a", 0, 0, 0], ["Tl", "3c", 0, 0.5, 0.5]], "relaxed_in": "r²SCAN", "before_relaxation": {"source": "a measured one from the Crystallography Open Database", "space_group": "Pm-3m", "cell": {"a": 4.653}, "sites": [["Lu", "1a", 0, 0, 0], ["Tl", "3c", 0, 0.5, 0.5]]}}, "values": {"formation_energy_eV_per_atom": -0.166, "energy_above_hull_meV_per_atom": 11, "cohesive_energy_eV_per_atom": 2.81, "band_gap_eV": 0.0, "states_at_fermi_level_per_eV_per_atom": 0.48, "unenhanced_sommerfeld_coefficient_mJ_per_K2_per_mol_of_atoms": 1.14, "density_g_per_cm3": 12.67, "volume_Å3_per_atom": 25.82, "magnetic_order": "none", "formation_energy_with_spin_orbit_eV_per_atom": -0.204, "band_gap_with_spin_orbit_eV": 0.0, "states_at_fermi_level_with_spin_orbit_per_eV_per_atom": 0.55, "dimensions_of_bonding": 3, "is_polar": false, "nearest_neighbours_Å": {"Lu–Tl": 3.32}, "neighbours": {"Lu": "12 Tl at 3.32 Å [cuboctahedron]", "Tl": "4 Lu at 3.32 Å and 8 Tl at 3.32 Å [cuboctahedron]"}, "lowest_mixture_of_other_formulas": [{"formula": "LuTl2", "space_group": "Cmmm", "share_of_atoms": 0.75, "formation_energy_eV_per_atom": -0.236, "structure_is_by_analogy": true}, {"formula": "Tl", "share_of_atoms": 0.25}], "energy_above_that_mixture_meV_per_atom": 11}, "measured": ["Measured at an unlisted temperature: a = 4.653 Å (Palenzona, Journal of the Less-Common Metals 10, 290, 1966; COD 1538927). The relaxed volume is 2.5% larger.", "Measured: volume 24.94 Å³/atom (diffraction)."], "notes_on_the_results": {"notes": ["Learned potentials relaxed some other structures of this formula and put them higher, and DFT didn't calculate them. The nearest is in space group P6_3/mmc, and is estimated to lie about 65 meV per atom higher.", "The relaxed crystal is itself among the listed phases, one from the Materials Project, and the Materials Project or the COD lists a sample in its space group.", "No lower state came from starting with parallel or opposed spins."]}, "run_times": {"relaxation_and_ground_state": ["Our DFT code, r²SCAN single point, 8 runs: from 4 s (4 atoms, 500 k-points, light settings) to 19 s (8 atoms, 216 k-points, spin-polarised, light settings) on 4 vCPUs, summing to 72 s.", "Our DFT code, r²SCAN relaxation, 2 runs (4 atoms, 4 steps): 7 s (500 k-points) and 12 s (2,048 k-points) on 4 vCPUs (AMD EPYC).", "Our DFT code, r²SCAN single point with band energies (4 atoms, 500 k-points, bands at 85 k-points): 6 s on 4 vCPUs (AMD EPYC).", "Our DFT code, r²SCAN single point with density of states (4 atoms, 1,372 k-points): 8 s on 4 vCPUs (AMD EPYC).", "Our DFT code, r²SCAN+SOC single point with density of states (4 atoms, 1,372 k-points): 7 s on 16 vCPUs (AMD EPYC).", "Together these used 8.9 vCPU-minutes."]}}